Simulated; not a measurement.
{"formula": "MgTe", "space_group": "F-43m", "property": "barrier to an ion's migration", "of": {"ion": "Mg", "charge": 2, "mechanism": "vacancy", "path": "the easiest"}, "method": {"name": "r²SCAN+rVV10 in a supercell, on paths from nudged elastic bands in the learned potential PET-MAD", "program": "The DFT code, with UPET 0.3.1 and ASE 3.30 for the paths", "known_error": "For doubly charged ions in crystals without moments we have compared only four barriers with measurements, which plain r²SCAN missed by 0.1 to 0.3 eV, three of them too low."}, "notes": ["The barrier is the least energy, above the lowest form of one isolated vacancy, at which the hops that were found join into an endless path. The energy to make the vacancy, its binding to other defects, and zero-point motion are left out.", "The supercell has 54 atoms and repeats every 13.7 Å, with the crystal's lattice held. The vacancy is made by removing Mg²⁺, against a uniform background charge, so no polaron goes with it.", "The potential's own figures and the size corrections come from structures that the learned potential PET-MAD relaxed and DFT didn't. The potential was trained on r²SCAN, and has no notion of charge.", "Each energy has its own size correction, for the strain between the defect and its periodic copies, which the potential finds in a cell of 324 atoms. By a sum over point charges, the charge's interaction with its copies makes the barrier too high by about 0.7 eV divided by the static permittivity, which wasn't calculated.", "The search follows a limited number of forms and hops, and can miss a lower path.", "Fixed settings of the search for hops, unless a run says otherwise: BFGS relaxes the defect's forms to 0.015 eV/Å or for 150 steps, whichever comes first. Each hop is first relaxed halfway along, in up to 5 of the roomiest ways past the atoms in between. Only hops that may bear on a barrier, and a few more, get a band, by one of those ways. Another way gets one only if its middle lies below that band's top, so a lower way can be missed. A band starts with 5 to 9 images between its ends, and has springs of 1 eV/Å² and the improved tangent. FIRE moves it to 0.3 eV/Å or for 25 steps, and then, with its top image climbing and looser limits for the others, to 0.04 eV/Å or for 80 steps. A band that passes a resting place is split there. A top image that hasn't settled is then moved on its own, by BFGS. A hop is given up if its ends relax to other places, if over 0.12 eV/Å is left on its top image, or if an atom jumps over 2.2 Å between images. In a larger cell BFGS relaxes each form and saddle to 0.01 eV/Å or for 110 steps, with a saddle kept from moving along its band. Any band still running 120 minutes into the search is stopped, and so is any relaxation at 180 minutes.", "Fixed settings of DFT's correction of a hop: it takes up to 10 quasi-Newton steps, which start from the potential's force constants and move no atom over 0.2 Å. They end once the next is predicted to change the energy by under 0.02 eV, or 0.06 after the last that is allowed, and that change is added. A saddle whose first forces reach 0.15 eV/Å (rms) is also tested by a step off it, if any step is left.", "The values leave out spin–orbit coupling.", "The remaining notes are on the crystal's structure and ground state.", "The gap in r²SCAN+rVV10 is typically 20 to 30% too narrow, by our tests.", "With spin–orbit coupling a gap in r²SCAN+rVV10 is usually too narrow, so it needn't be nearer the real one than the gap without."], "values": {"barrier_eV": 0.73, "path_crosses_the_crystal": "in all three directions", "hops_calculated_in_DFT": [{"between": "two Mg sites", "length_Å": 4.55, "direction": "along ⟨110⟩", "saddle_above_the_lowest_form_eV": 0.73}], "neighbours_of_the_moving_ion": {"at_the_limiting_saddle": "5 Te at 2.69 to 3.09 Å and 2 Mg at 3.57 Å", "nearest_other_atom_there": "Te at 4.14 Å", "nearest_Te_there_had_they_not_moved": "2.38 to 3.35 Å", "nearest_Te_when_it_is_on_its_lattice_site": "4 at 2.79 Å"}, "size_correction_in_the_barrier_eV": 0.0, "by_the_learned_potential_alone": {"barrier_eV": 0.81, "energies_along_the_limiting_hop_without_size_correction_eV": [0.0, 0.13, 0.46, 0.71, 0.8, 0.81, 0.81, 0.73, 0.47, 0.13, 0.0], "limiting_hop_bows_by_Å": 0.8}}, "structure": {"cell": {"a": 6.441}, "sites": [["Mg", "4a", 0, 0, 0], ["Te", "4c", 0.25, 0.25, 0.25]], "relaxed_in": "r²SCAN+rVV10", "starting_structure": "a calculated one from the Open Quantum Materials Database"}, "ground_state": {"method": "r²SCAN+rVV10", "program": "dft", "energy_above_hull_meV_per_atom": 0, "magnetic_order": "none"}, "notes_on_the_results": {"notes": ["For the vacancy, DFT's energy is that of a structure which the potential relaxed and DFT didn't, since DFT's forces on it were already small.", "On the potential's vacancy and saddle, r²SCAN+rVV10 found forces of 0.06 eV/Å (rms). Relaxing the saddle in r²SCAN+rVV10 moved atoms by up to 0.07 Å. That took 1 step for the saddle.", "Of 2 candidate hops, the potential has a finished band for 1. Those with no finished band include one of 6.44 Å along ⟨100⟩, whose roughly relaxed middle lies at 1.35 eV.", "In the supercell the potential has 0.81 eV for the saddle that limits its own easiest path, and on the same structures, with no atom moved, a second potential, PET-OMat, has 0.57 eV."]}, "run_times": {"this_property": ["The learned potential PET-MAD, relaxations and nudged elastic bands for a vacancy's hops, then single points of the smaller cell in PET-OMat (53 atoms, at least 1 path, minima and saddles relaxed again with 323 atoms): 54 s on 16 vCPUs (AMD EPYC).", "The learned potential PET-MAD, finite-difference Hessian to precondition DFT's steps, 2 runs (53 atoms): 46 to 48 s each on 4 vCPUs (AMD EPYC).", "r²SCAN+rVV10 single point, 3 runs (53 atoms, 1 k-point, charged cell): 32 to 36 s each on 4 vCPUs (AMD EPYC), summing to 1.7 min.", "Together these used 27 vCPU-minutes."]}}